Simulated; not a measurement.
{"material": "amorphous SiO₂/largely crystalline HfO₂ with an oxide layer of 75% Ti and 25% Dy", "family": "dipole layers between amorphous silica and largely crystalline hafnia", "design": {"dopant": "Dy", "codopant": "Ti", "share": 75}, "added_cations_1e14_per_cm2": {"Dy": 1.81, "Ti": 5.44}, "method": "Learned potentials made this structure. NEP89 quenched the two films, and PET-MAD relaxed them, and then, with every mass set to 25 u, melted the middle of the stack at 5000 K, held it at 3200 K for 4.5 ps, cooled it to 1400 K in 9 ps and then to 100 K, and relaxed it. r²SCAN in our DFT code at 500 eV (PAW, Γ point, dipole correction) then relaxed it for up to 12 steps, towards 0.12 eV/Å. Atoms tagged 0 stayed where the potentials put them, and those tagged 2 moved as one body. The undoped stacks' and crystalline oxides' values were calculated beforehand in our DFT code, with the same PAW files. A threshold shift is the vacuum step of a blank, which is the same stack with a layer of HfO₂, less this stack's. The learned potential is poor for open 4f shells, so it melted Y in place of Dy, and only the DFT relaxation tells the two apart. There Dy is trivalent, with its 4f electrons held in the core, so their levels are left out of the gap.", "check_against_measurements": "This method missed its check: for six elements, differences between mean shifts were 0.32 V off, where 0.25 was allowed and predicting no change gives 0.44. That supports a large change's direction, and not its size. The other quantities are unchecked. Measured with Dy alone, in other stacks: about −0.25 V from a 1 nm cap, of which an unknown share reached the interface (Van Elshocht et al., Journal of Vacuum Science and Technology B 27, 209, 2009). Measured with Ti alone, in other stacks: about +0.25 V for 1 nm of its oxide (Maeng et al., Applied Physics Letters 96, 082905, 2010).", "limits": "There is no silicon channel, gate metal or fixed charge, and the layer was put at the interface by hand. The potentials have no explicit long-range electrostatics. PET-MAD's energies favour large dipoles more than r²SCAN's do, so it probably exaggerates differences between layers. The slab's free faces can set its gap. The melt's height is fixed by an assumed volume for each oxide, which the added thickness mostly repeats.", "note": "This is one small glass. Its step scatters from glass to glass by 0.6 to 1.2 V, depending on the layer, so only the mean of many is a prediction. A state's shares are as our DFT code divides it among the atoms, and another division would give other shares.", "caution": "Some of these results are doubtful; see the notes after them.", "zero_of_the_shifts": "The blank only adds HfO₂ to HfO₂, which should shift nothing, yet its vacuum step lies 0.26 ± 0.05 V from that of the stack with no layer, for an unknown cause. So the zero of these shifts is unsure by about that much, and those from the blank were mostly more negative than the measured ones. This layer's mean shift is negative from the blank and positive from the stack with no layer, so the calculation doesn't show which way it moves a threshold.", "threshold_shift_of_all_cells_V": {"mean": -0.011, "standard_error": 0.064, "cells": 127, "mean_from_the_stack_with_no_layer": 0.257}, "r2SCAN": {"vacuum_step_hafnia_less_silica_eV": -0.414, "slab_gap_eV": 3.099, "highest_filled_state_shares": {"O": 0.95, "Si": 0.01, "Hf": 0.03, "Dy": 0.0, "Ti": 0.01}, "lowest_empty_state_shares": {"O": 0.22, "Si": 0.07, "Hf": 0.0, "Dy": 0.0, "Ti": 0.71}, "threshold_shift_V": -1.53, "largest_force_left_eV_per_angstrom": 0.096, "dopants": {"Dy": {"effective_coordination_number": 5.42, "oxygen_bond_angstrom": 2.251, "share_of_its_oxygens_on_Si": 0.4, "share_of_its_oxygens_on_Hf": 0.3}, "Ti": {"effective_coordination_number": 4.14, "oxygen_bond_angstrom": 1.857, "share_of_its_oxygens_on_Si": 0.48, "share_of_its_oxygens_on_Hf": 0.39}}, "Si_O_Si_bridges": 41, "oxygens_on_one_Si": 14, "O_O_bonds": 0}, "structure_from_the_learned_potentials": {"cell_angstrom": [10.5, 10.5, 29.0], "elements": "O O O O O Si Si O Si Si Si Si O O O O O O Si O O O Si O Si Si O Si Si O O O O O O Si O O O O Si O O O O Si Si Si O O O Si Si Si O O O O O O O Si O O O Si O O Si Si O O Hf Hf O Hf Hf O Hf O O O O O Hf O O O O Hf O O Hf Hf Hf Hf Hf O Hf O O Hf Hf O O O O O O O O Hf O O Hf O Hf O O O O O Hf O O Hf O O O O O Hf O O O O Hf O Hf O O O Hf O O O O Dy Ti O Ti O Ti O Ti O O O Ti O O O O O O Dy Ti", "tags": "11100010101011010011110001001100010111001110101101010011110111000111000021212112221112111112212111112221211122222222222121111112212221112112122211111111111111111111111", "positions_angstrom": [[8.209, 0.123, 10.509], [1.02, 8.088, 9.32], [10.278, 9.074, 18.096], [3.056, 2.138, 5.259], [9.836, 2.84, 7.552], [6.588, 8.017, 8.509], [9.459, 8.707, 13.766], [6.633, 6.939, 7.305], [2.664, 8.207, 9.244], [5.746, 5.693, 6.817], [1.143, 5.526, 15.517], [9.728, 3.36, 5.998], [0.19, 1.772, 9.727], [0.532, 4.113, 18.339], [7.892, 8.933, 8.354], [3.371, 5.077, 11.447], [4.562, 0.267, 6.426], [6.863, 2.815, 7.492], [6.405, 7.053, 11.441], [10.235, 4.828, 15.989], [7.891, 2.386, 14.336], [6.265, 7.258, 9.85], [1.737, 2.535, 6.093], [1.404, 1.349, 7.169], [3.181, 6.99, 6.672], [0.354, 6.66, 9.714], [0.522, 5.616, 8.501], [4.098, 9.515, 7.293], [0.383, 3.232, 10.442], [5.872, 0.936, 11.552], [2.936, 9.624, 8.445], [5.341, 8.984, 8.182], [10.031, 4.957, 6.123], [1.093, 3.227, 11.949], [1.696, 6.51, 6.271], [2.588, 3.69, 11.243], [3.802, 0.029, 14.246], [8.704, 0.688, 16.549], [3.284, 7.019, 8.307], [5.412, 4.876, 8.178], [8.907, 5.488, 11.18], [1.812, 3.733, 9.778], [1.071, 5.222, 13.896], [1.871, 3.975, 6.861], [9.679, 5.574, 12.592], [6.883, 3.196, 5.897], [3.485, 6.68, 11.812], [0.824, 6.452, 12.739], [3.531, 8.483, 6.17], [6.537, 0.005, 13.973], [0.426, 2.668, 5.137], [5.21, 0.393, 14.888], [5.512, 3.273, 8.292], [0.095, 1.511, 8.125], [9.27, 6.686, 10.104], [6.929, 8.515, 11.913], [1.035, 6.132, 11.083], [5.265, 2.037, 15.123], [6.562, 4.777, 5.768], [3.636, 2.482, 11.443], [9.455, 4.051, 10.524], [8.528, 10.172, 9.087], [9.449, 0.382, 8.027], [4.343, 6.039, 6.092], [8.344, 2.953, 5.29], [5.273, 2.438, 11.403], [5.636, 2.911, 9.862], [3.326, 7.856, 10.66], [0.892, 5.282, 6.963], [4.426, 1.811, 6.05], [4.299, 2.592, 7.473], [5.72, 2.302, 5.202], [7.451, 1.761, 23.433], [0.44, 2.679, 19.736], [2.198, 0.618, 23.852], [0.462, 8.039, 19.732], [3.951, 1.768, 23.432], [5.73, 9.312, 20.2], [9.051, 0.264, 18.539], [2.196, 5.871, 23.86], [0.448, 3.021, 21.854], [9.198, 8.311, 23.802], [5.942, 6.789, 19.4], [1.999, 9.479, 20.057], [3.903, 2.91, 19.792], [5.703, 0.617, 23.856], [0.454, 1.093, 18.36], [2.238, 6.91, 19.996], [2.222, 1.73, 19.973], [7.553, 3.096, 19.691], [7.5, 4.53, 18.126], [0.446, 5.546, 22.046], [3.946, 7.021, 23.43], [2.458, 0.334, 18.444], [9.199, 9.679, 22.323], [5.544, 5.44, 17.709], [7.496, 8.032, 19.782], [5.713, 3.879, 20.192], [9.446, 5.417, 18.175], [3.947, 4.02, 18.105], [9.196, 5.869, 23.863], [0.448, 1.764, 23.433], [5.7, 9.682, 22.327], [4.395, 1.22, 18.918], [5.698, 5.873, 23.86], [2.367, 4.882, 16.348], [8.218, 7.797, 14.219], [2.29, 4.236, 20.21], [7.451, 0.296, 22.035], [5.698, 3.059, 23.807], [9.199, 3.056, 23.816], [2.198, 9.685, 22.324], [2.195, 8.312, 23.796], [0.448, 8.272, 21.843], [7.449, 7.018, 23.432], [0.448, 0.299, 22.037], [9.198, 4.428, 22.341], [7.458, 3.019, 21.854], [5.695, 8.314, 23.802], [3.937, 9.308, 18.305], [3.949, 8.273, 21.844], [1.188, 7.133, 15.526], [2.245, 5.415, 18.513], [2.735, 2.896, 14.553], [9.155, 6.847, 19.64], [5.762, 10.376, 18.246], [6.122, 6.772, 16.372], [7.453, 8.268, 21.846], [3.947, 5.545, 22.047], [5.239, 4.33, 15.832], [3.952, 0.299, 22.04], [5.698, 4.433, 22.338], [2.2, 3.059, 23.807], [7.086, 1.416, 18.658], [7.507, 9.279, 18.252], [5.046, 6.784, 12.241], [0.447, 7.02, 23.429], [3.866, 6.562, 18.083], [4.052, 7.899, 19.657], [9.197, 0.612, 23.854], [9.197, 9.43, 20.263], [7.45, 5.545, 22.046], [2.196, 4.432, 22.336], [3.95, 3.021, 21.85], [2.828, 1.725, 16.838], [7.617, 4.9, 14.681], [10.169, 9.422, 15.071], [9.642, 3.854, 14.142], [7.656, 6.602, 15.497], [7.353, 5.725, 11.541], [6.311, 3.461, 14.435], [1.833, 9.735, 16.654], [3.575, 3.253, 16.003], [0.055, 7.911, 12.907], [7.107, 10.258, 12.254], [10.395, 1.74, 14.551], [2.407, 7.016, 12.935], [0.703, 6.727, 18.03], [8.861, 0.834, 14.83], [8.893, 10.114, 13.099], [9.223, 4.241, 20.143], [9.147, 1.744, 19.962], [8.796, 6.82, 16.83], [5.544, 10.273, 16.325], [5.827, 3.362, 12.638], [1.97, 0.83, 15.004], [0.548, 8.516, 16.52]]}, "structure_after_r2SCAN": {"cell_angstrom": [10.5, 10.5, 29.0], "elements": "O O O O O Si Si O Si Si Si Si O O O O O O Si O O O Si O Si Si O Si Si O O O O O O Si O O O O Si O O O O Si Si Si O O O Si Si Si O O O O O O O Si O O O Si O O Si Si O O Hf Hf O Hf Hf O Hf O O O O O Hf O O O O Hf O O Hf Hf Hf Hf Hf O Hf O O Hf Hf O O O O O O O O Hf O O Hf O Hf O O O O O Hf O O Hf O O O O O Hf O O O O Hf O Hf O O O Hf O O O O Dy Ti O Ti O Ti O Ti O O O Ti O O O O O O Dy Ti", "tags": "11100010101011010011110001001100010111001110101101010011110111000111000021212112221112111112212111112221211122222222222121111112212221112112122211111111111111111111111", "positions_angstrom": [[8.364, 0.082, 10.54], [1.062, 8.089, 9.341], [10.588, 9.017, 18.088], [3.056, 2.138, 5.259], [9.836, 2.84, 7.552], [6.588, 8.017, 8.509], [9.655, 8.723, 13.789], [6.633, 6.939, 7.305], [2.699, 8.212, 9.261], [5.746, 5.693, 6.817], [1.418, 5.485, 15.477], [9.728, 3.36, 5.998], [0.259, 1.791, 9.712], [0.858, 4.06, 18.324], [7.892, 8.933, 8.354], [3.477, 5.081, 11.471], [4.562, 0.267, 6.426], [6.863, 2.815, 7.492], [6.53, 7.056, 11.449], [10.535, 4.751, 15.964], [8.11, 2.339, 14.314], [6.327, 7.25, 9.857], [1.737, 2.535, 6.093], [1.404, 1.349, 7.169], [3.181, 6.99, 6.672], [0.422, 6.651, 9.736], [0.522, 5.616, 8.501], [4.098, 9.515, 7.293], [0.496, 3.225, 10.466], [6.021, 0.924, 11.548], [2.936, 9.624, 8.445], [5.341, 8.984, 8.182], [10.031, 4.957, 6.123], [1.202, 3.205, 11.972], [1.696, 6.51, 6.271], [2.706, 3.68, 11.282], [3.994, 0.02, 14.289], [9.011, 0.719, 16.576], [3.284, 7.019, 8.307], [5.412, 4.876, 8.178], [9.02, 5.487, 11.228], [1.928, 3.726, 9.81], [1.291, 5.204, 13.848], [1.871, 3.975, 6.861], [9.825, 5.584, 12.62], [6.883, 3.196, 5.897], [3.606, 6.694, 11.804], [0.97, 6.46, 12.735], [3.531, 8.483, 6.17], [6.689, -0.041, 13.964], [0.426, 2.668, 5.137], [5.406, 0.378, 14.917], [5.512, 3.273, 8.292], [0.095, 1.511, 8.125], [9.354, 6.689, 10.152], [7.115, 8.486, 11.918], [1.152, 6.124, 11.072], [5.484, 2.023, 15.11], [6.562, 4.777, 5.768], [3.762, 2.484, 11.502], [9.571, 4.05, 10.563], [8.575, 10.138, 9.102], [9.449, 0.382, 8.027], [4.343, 6.039, 6.092], [8.344, 2.953, 5.29], [5.402, 2.422, 11.419], [5.673, 2.894, 9.85], [3.426, 7.865, 10.642], [0.892, 5.282, 6.963], [4.426, 1.811, 6.05], [4.299, 2.592, 7.473], [5.72, 2.302, 5.202], [7.784, 1.673, 23.431], [0.774, 2.624, 19.73], [2.531, 0.53, 23.851], [0.784, 7.977, 19.726], [4.283, 1.68, 23.431], [6.06, 9.238, 20.193], [9.374, 0.216, 18.556], [2.528, 5.783, 23.859], [0.781, 2.933, 21.852], [9.531, 8.223, 23.8], [6.287, 6.728, 19.384], [2.31, 9.415, 20.049], [4.225, 2.853, 19.785], [6.036, 0.53, 23.854], [0.78, 1.042, 18.355], [2.554, 6.845, 19.982], [2.551, 1.664, 19.972], [7.881, 3.031, 19.699], [7.824, 4.451, 18.118], [0.779, 5.459, 22.044], [4.279, 6.933, 23.429], [2.784, 0.268, 18.46], [9.532, 9.591, 22.322], [5.862, 5.368, 17.731], [7.832, 7.978, 19.778], [6.035, 3.82, 20.175], [9.76, 5.35, 18.163], [4.254, 3.955, 18.078], [9.529, 5.781, 23.862], [0.78, 1.676, 23.432], [6.032, 9.594, 22.326], [4.712, 1.162, 18.904], [6.031, 5.786, 23.858], [2.668, 4.896, 16.312], [8.423, 7.82, 14.268], [2.616, 4.167, 20.197], [7.784, 0.208, 22.034], [6.03, 2.972, 23.806], [9.532, 2.968, 23.814], [2.53, 9.597, 22.322], [2.528, 8.224, 23.794], [0.78, 8.185, 21.842], [7.782, 6.93, 23.431], [0.78, 0.212, 22.036], [9.531, 4.34, 22.339], [7.79, 2.931, 21.853], [6.027, 8.226, 23.8], [4.257, 9.232, 18.312], [4.282, 8.185, 21.842], [1.4, 7.093, 15.472], [2.56, 5.366, 18.498], [2.944, 2.88, 14.57], [9.478, 6.786, 19.616], [6.085, 10.313, 18.26], [6.415, 6.713, 16.403], [7.786, 8.18, 21.844], [4.28, 5.458, 22.046], [5.516, 4.308, 15.808], [4.284, 0.211, 22.038], [6.031, 4.346, 22.336], [2.533, 2.971, 23.806], [7.41, 1.334, 18.7], [7.836, 9.219, 18.239], [5.161, 6.808, 12.236], [0.779, 6.932, 23.428], [4.2, 6.491, 18.1], [4.384, 7.827, 19.66], [9.53, 0.525, 23.852], [9.526, 9.363, 20.256], [7.783, 5.457, 22.045], [2.528, 4.344, 22.335], [4.283, 2.933, 21.849], [3.121, 1.696, 16.845], [7.885, 4.854, 14.664], [10.413, 9.42, 15.078], [9.881, 3.825, 14.126], [7.928, 6.551, 15.505], [7.461, 5.719, 11.567], [6.55, 3.445, 14.42], [2.135, 9.681, 16.647], [3.849, 3.219, 15.994], [0.188, 7.916, 12.868], [7.267, 10.244, 12.276], [10.64, 1.743, 14.536], [2.535, 7.063, 12.914], [1.018, 6.678, 18.004], [9.132, 0.835, 14.853], [9.072, 10.121, 13.122], [9.554, 4.173, 20.133], [9.485, 1.689, 19.97], [9.099, 6.736, 16.811], [5.806, 10.281, 16.343], [6.023, 3.348, 12.615], [2.183, 0.833, 15.056], [0.839, 8.479, 16.511]]}, "notes_on_the_results": {"known_limit": "Where our DFT code holds a lanthanide's 4f shell in the core, it uses pslibrary's PAW files with an added f projector. That projector was set by agreement with VASP, so a repeat in VASP isn't wholly independent. "}, "run_times": ["melt and quench of 2 cells with the learned potential PET-MAD, 64 runs (167 atoms): 2,048 to 5,146 s each on 4 vCPUs (AMD EPYC, Intel Xeon).", "r²SCAN relaxation in our DFT code, 127 runs (167 atoms): 100 to 1,174 s each on 16 vCPUs (AMD EPYC, Intel Xeon).", "HSE06 single point in our DFT code, 4 runs (167 atoms): 507 to 1,115 s each on 16 vCPUs (AMD EPYC, Intel Xeon)."]}